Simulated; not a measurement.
{"formula": "YCuSnTeSe2", "space_group": "Cmcm", "property": "electric field gradients and quadrupole couplings", "method": {"name": "r²SCAN+rVV10", "program": "dft", "known_error": "In our tests on 74 crystals, 83 quadrupole couplings of various elements lay typically 10% from the measured ones, and within 25% four times in five, though small ones can be far off."}, "notes": ["The gradients are for atoms at rest. Vzz is the tensor's principal value of largest size. A coupling is the size of eQVzz/h, for the isotope's tabulated quadrupole moment Q (Stone, IAEA, INDC(NDS)-0833, 2021).", "Spin–orbit coupling is left out, which can move the gradients at and beside Sn and Te. In our tests it moved some heavy elements' by next to nothing, and Bi's in Bi₂Se₃ by over half.", "The remaining notes are on the crystal's structure and ground state.", "r²SCAN+rVV10 puts Cu's and Ag's filled d levels too high, so such a compound's gap is typically 0.6 to 1.1 eV too narrow, and can close."], "values": {"sites": {"Y": {"Vzz_1e21_V_per_m2": 1.61, "asymmetry": 0.39}, "Cu": {"Vzz_1e21_V_per_m2": 2.34, "asymmetry": 0.63, "Vzz_axis": "along a", "isotope": "63Cu", "quadrupole_coupling_size_MHz": 12.5, "highest_NQR_line_MHz": 6.64}, "Sn": {"Vzz_1e21_V_per_m2": 4.05, "asymmetry": 0.37}, "Te": {"Vzz_1e21_V_per_m2": -18.4, "asymmetry": 0.51}, "Se": {"Vzz_1e21_V_per_m2": 6.86, "asymmetry": 0.58}}}, "structure": {"cell": {"a": 4.068, "b": 13.52, "c": 11.079}, "sites": [["Y", "4a", 0, 0, 0], ["Cu", "4c", 0, 0.4684, 0.25], ["Sn", "4c", 0, 0.7841, 0.25], ["Te", "4c", 0, 0.0943, 0.25], ["Se", "8f", 0, 0.3626, 0.0706]], "relaxed_in": "r²SCAN+rVV10", "starting_structure": "a calculated one from the Open Quantum Materials Database"}, "ground_state": {"method": "r²SCAN+rVV10", "program": "dft", "energy_above_hull_meV_per_atom": 88, "magnetic_order": "none"}, "notes_on_the_results": {"notes": ["By Löwdin's projections, Cu's d orbitals hold 9.78 electrons, and dxy + dx²−y² − (dxz + dyz)/2 − dz² is 0.00, with z along the axis of Vzz. These counts move charge from anions to cations, so they compare only between sites with like neighbours, and to about 0.03 electron. A positive imbalance makes Vzz more positive, but uneven p orbitals, which aren't counted, often outweigh it."]}, "run_times": {"this_property": ["r²SCAN+rVV10 single point with electric field gradients (12 atoms, 144 k-points): 43 s on 4 vCPUs (Intel Xeon).", "r²SCAN+rVV10 single point (12 atoms, 144 k-points): 44 s on 4 vCPUs (AMD EPYC).", "Together these used 5.8 vCPU-minutes."]}}